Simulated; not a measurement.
{"step": "MoO2(acac)2* → MoO2(acac)* + acac*", "covered_by": "NH*, 15 in the cell, or 9.0 a nm²", "abbreviations": {"acac": "acetylacetonate, C5H7O2"}, "face": "Mo(321)", "about": "Part of a network of reactions for the thermal atomic layer deposition of Mo on itself. The slab was cut from the crystal at rev-vdW-DF2's lattice (a = 3.149 Å), and is 8.2 Å thick, with its lowest 45% of atoms held. It has narrow (110) terraces, between close-packed steps. In rev-vdW-DF2's tests of this slab with Cl, CO and an adatom, a finer k-mesh than the energies' moved an energy of adsorption by up to 0.02 eV (0.9%), a wider cell (where the site was the same) by 0.010 eV (0.5%), and more held layers by 0.007 eV (0.4%), where the percentages are of those energies' mean size.", "method": "Plane-wave PAW DFT in our DFT code. rev-vdW-DF2 made the structures and vibrations, from starts that learned potentials proposed, and r²SCAN+rVV10, optB88-vdW and RPBE are single points on those structures. optB88-vdW is close kin to rev-vdW-DF2, so their agreement shows little. RPBE has no dispersion, so it binds large fragments too weakly, to the slab and to each other. A star marks what is adsorbed. Energies are electronic, with no zero-point energy unless they say so. PET-MAD ran with D3 dispersion. The slab is Mo99, with its lowest 45 atoms held, in a cell of 1.67 nm² by 27.5 Å, with a dipole correction. Its k-mesh is 2×2 shifted for structures and 2×2 shifted for energies, which are extrapolated from a Gaussian smearing of 0.2 eV. Each energy had a search for lower electronic states. rev-vdW-DF2's also tested for a magnet, and the other methods have spin only where it found one. In a bond or a structure the slab's atoms are marked (s) and the layer's (l), and z is from the slab's highest atom under the layer alone. Atoms count as bonded within 1.22 times the sum of their covalent radii plus 0.1 Å, and hollows of different stacking aren't told apart. Wavenumbers are with the slab held still, so by the reduced mass the stretch of a bond to one of its atoms is too low, by up to about half where that atom is much the lighter. The layer is held still too, so the stretch of a heavy atom's bond to one of its light atoms can be several times too low. The layer's copies are spectators, and whatever the equation names is added to them. Every structure has that same count, which stay whole on the slab but are arranged anew, and its energy is taken against the layer alone, as its own search arranged it, which needn't be the lowest way. What is added can squeeze the spectators into the rest of a small cell, which can cost more than on a wide face at this coverage. Only a metal atom that is added, bare or in a complex, may bond to spectators, and not if one of its ligands is their like. Any other bond to one counts as another species, and so as another step. Whether such a layer would form, or last at a process's temperature, isn't tested here. Each reactant and product is at its lowest found, in a cell of its own with the whole layer. But MoO2(acac)2* was sought by landing the free molecule, so a lower form may lie behind a barrier. A path may pass through such a form, and the values still count from the given one.", "the_layer_alone_in_rev-vdW-DF2": {"copies_by_their_bonds": {"N to 3 Mo": 15}}, "search": "The learned potential PET-MAD began 64 scans, tried tops in 192 further arrangements of the spectators, and refined the lowest. Another search began from a low pose of MoO2(acac)2* that DFT had relaxed. DFT tried only the lowest few paths, and a lower one may exist. Moves between sites, of the spectators too, are taken to be faster than the step.", "known_errors": ["Against 15 barriers of small molecules on Ru, Rh, Ir and NiAl, derived from measurements (three are those of functionals that match molecular beams, one of them RPBE), the mean absolute error was 0.41 eV (46% of the mean size) in rev-vdW-DF2, 0.50 (55%) in r²SCAN+rVV10, 0.35 (39%) in optB88-vdW and 0.16 (18%) in RPBE. On average rev-vdW-DF2 put the 7 from the gas 0.56 eV (77%) too low, the 5 splittings on the surface 0.29 eV (31%) too low and the 3 recombinations 0.28 eV (22%) too high. In rev-vdW-DF2, 29 differences between them of over 0.2 eV (0.87 on average) were 58% off, and 86% had the right sign. So rev-vdW-DF2 missed our pass mark (0.2 eV and 25%, with differences under 50% off and 85% right in sign). RPBE met it. Trends between faces are barely tested. No measured case had a halogen, a precursor or a large ligand, or was on Mo or a silicide.", "In all 26 whole reactions that were checked against tabulated enthalpies (of metal halides, carbonyls and RuO₄), all four methods put the way from the gaseous precursor to the film too far uphill, by a mean 1.6 to 1.9 eV a molecule (47% to 57% of the mean size). Their spread doesn't show this error, and how it's shared among the steps is unknown.", "That check is of clean faces. Among spectators only two values were checked, water's binding among O on Ru and CO's barrier to burning among O on Rh (with 0.44 of a layer, against the measured 0.5), and the mean absolute error was 0.18 eV (20% of the mean size) in rev-vdW-DF2, 0.33 (37%) in r²SCAN+rVV10, 0.18 (21%) in optB88-vdW and 0.27 (30%) in RPBE. These are too few for a pass.", "A lower arrangement may exist. A fragment that is no step's reactant has seldom had such a start.", "Of 161 random states and tops on covered faces, a search twice as long from another seed found one lower by over 0.1 eV for 29 (18%), by 1.12 eV at most, and only a higher one for 25. It found one for 1 of the 2 that had none.", "In 14 random cases with no spin in the narrower cells, VASP's r²SCAN+rVV10 gave the saddles' heights over their two ends within 0.008 eV of this program's on average (1.0% of their mean size), and 0.04 eV at worst."], "outcome": "On the lowest proposed path DFT couldn't converge this step's saddle, so the barrier is only an estimate, which may be too high or too low. The top is no stationary point: DFT relaxed it with its reacting coordinates held where PET-MAD's path was highest, and with springs on any other bond within the adsorbate that was about to part. ", "entrance": "PET-MAD pressed the molecule through the layer onto the slab and lifted it off in several ways, and DFT relaxed only the highest point of the lowest one or two, with the height of its centre held and springs that keep its bonds from stretching far, which can raise it. A point whose layer then moved by over 0.8 Å is passed over, so the easiest way in may be lower. It lay 3.0 Å from the slab, and at -0.87 eV against the free molecule in rev-vdW-DF2. So no clear barrier over the gas was seen, but the potential may hide one further in.", "in_rev-vdW-DF2": {"apart": {"MoO2(acac)2*": "Mo to 2 Mo; C to 1 Mo; O to 1 Mo; O to 2 Mo; O to 3 Mo"}, "at_the_top": {"bonds_to_the_slab_Å": {"Mo1–Mo(s)": [2.47, 3.02, 3.23, 3.32], "O7–Mo(s)": [2.16, 2.24], "O15–Mo(s)": [2.23, 2.26], "O30–Mo(s)": [2.04, 2.08], "O31–Mo(s)": [2.13, 2.14]}, "own_bonds_Å": {"C2–C6": 1.5, "C6–O7": 1.33, "C6–C8": 1.39, "C8–C10": 1.41, "C10–C11": 1.51, "C10–O15": 1.32, "C16–C20": 1.5, "Mo1–O21": 2.01, "C20–O21": 1.31, "C20–C22": 1.4, "C22–C24": 1.4, "C24–C25": 1.5, "Mo1–O29": 2.07, "C24–O29": 1.3, "Mo1–O30": 2.0, "Mo1–O31": 1.9}, "bader_charge_e": -2.38, "bader_charges_e": {"Mo1": 1.65, "C2": 0.02, "C6": 0.61, "O7": -1.19, "C8": -0.04, "C10": 0.63, "C11": -0.0, "O15": -1.18, "C16": 0.03, "C20": 0.67, "O21": -1.14, "C22": -0.05, "C24": 0.7, "C25": 0.03, "O29": -1.14, "O30": -1.04, "O31": -1.09}, "work_function_eV": {"the_layer_alone": 3.01, "with_it": 2.8}, "wavenumbers_cm-1": "23 34 53 66 68 84 98 106 107 112 130 145 149 164 174 180 190 201 207 221 238 245 263 274 286 346 353 377 395 402 409 437 458 489 497 503 519 562 569 611 612 619 645 777 794 881 899 917 928 965 985 997 998 1002 1003 1006 1008 1140 1166 1216 1261 1312 1332 1339 1344 1345 1351 1353 1392 1412 1415 1420 1423 1424 1432 1439 1462 1510 1512 2895 2898 2937 2940 2943 2982 2984 2992 3021 3039 3039 3044 3057 3099", "to_the_nearest_spectators_Å": ["Mo1–N(l) 2.61", "O31–H(l) 1.75", "O15–H(l) 2.05", "C8–H(l) 2.36"]}}, "notes": ["On the clean face's lowest proposed path DFT found no saddle, as it only falls towards the products, so there is no top to compare.", "MoO2(acac)2* is bound differently on the clean face (Mo to 6 Mo; O to 2 Mo (×3); C to 1 Mo; C to 3 Mo; H to 1 Mo; C to 2 Mo; O to 3 Mo), so the two faces' values are of unlike states."], "doubts": ["Some of these results are doubtful; see the notes after them."], "notes_on_the_results": {"doubts": ["In rev-vdW-DF2 1 of 5 starts of MoO2(acac)2* on the clean face didn't stay as they were. The lowest of those became MoO(acac)2* + O*, 1.25 eV above the given state, which may be short-lived."]}, "run_times": ["a search for a fragment's layers with the learned potential PET-MAD (171 atoms): 4,834 s on 16 vCPUs (Intel Xeon).", "anneals by molecular dynamics, and relaxations with a learned potential, and not DFT (129 atoms): 99 s on one shared H100.", "relaxations with a learned potential, and not DFT (129 atoms): 1 s on one shared H100.", "rev-vdW-DF2 relaxation of a slab in our DFT code, 5 runs (129 atoms): 117 to 256 s each on 16 vCPUs (AMD EPYC, Intel Xeon).", "rev-vdW-DF2 single point on a slab in our DFT code, with a search for lower electronic states, 4 runs (129 to 160 atoms): 88 to 1,356 s each on 16 vCPUs (AMD EPYC, Intel Xeon).", "a search for a fragment's poses with the learned potential PET-MAD (130 atoms): 2,681 s on 16 vCPUs (Intel Xeon).", "a search for a step's saddles with the learned potential PET-MAD, 3 runs (130 to 160 atoms): 4,867 to 11,244 s each on 16 vCPUs (AMD EPYC, Intel Xeon).", "a search for a fragment's poses among spectators with the learned potential PET-MAD (160 atoms): 2,917 s on 16 vCPUs (AMD EPYC).", "rev-vdW-DF2 search for a saddle and its ends in our DFT code, with the learned potential PET-MAD choosing the steps, 2 runs (160 atoms): 8,150 to 10,496 s each on 16 vCPUs (AMD EPYC).", "r²SCAN+rVV10 single point on a slab in our DFT code, with a search for lower electronic states, 2 runs (129 to 160 atoms): 376 to 686 s each on 16 vCPUs (AMD EPYC, Intel Xeon).", "optB88-vdW single point on a slab in our DFT code, with a search for lower electronic states, 2 runs (129 to 160 atoms): 81 to 94 s each on 16 vCPUs (AMD EPYC).", "RPBE single point on a slab in our DFT code, with a search for lower electronic states, 2 runs (129 to 160 atoms): 55 to 67 s each on 16 vCPUs (AMD EPYC).", "rev-vdW-DF2 relaxation of a held top in our DFT code, with the learned potential PET-MAD choosing the steps (160 atoms): 589 s on 16 vCPUs (Intel Xeon).", "rev-vdW-DF2 force constants of an adsorbate by finite differences in our DFT code, 6 runs (160 atoms): 1,263 to 4,117 s each on 16 vCPUs (AMD EPYC, Intel Xeon)."]}